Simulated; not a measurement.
{"formula": "Hf3RhIr2", "space_group": "P4/mmm", "property": "relaxed structure and formation energy", "method": {"name": "r²SCAN", "program": "dft", "known_error": "On alloys and other crystals with few anions or none in our tests, it missed measured formation enthalpies by 0.05 eV per atom and volumes by 1.5% on average. Its competing phases and elements may have used any of our builds. Put on one zero, their energies agreed within 0.13 meV per atom in nine of ten, but about one magnetic run in fifty ended in another state."}, "notes": ["DFT took every step of the relaxation. No distortion of lower symmetry was looked for, except any that an order of spins or orbitals brings, so the crystal may be unstable against one.", "The values with spin–orbit coupling rest on a further run, with no atom moved. All the others leave it out.", "The hull is built from a list of measured and predicted phases of these elements, in the same method. Most of those were relaxed by a learned potential and then loosely by DFT, which in a few left the potential's cell as it was.", "In our tests the cohesive energies of 22 transition metals missed by 0.4 eV per atom on average, and a compound carries its elements' errors in proportion.", "The states at the Fermi level are averaged over about 0.1 eV.", "A label such as Hf1 counts that element's sites, in the structure's order.", "The formation energy is relative to hcp Hf, fcc Rh and fcc Ir.", "Our list of phases has no other structure of this formula, so none was compared."], "caution": "Some of these results are doubtful; see the notes after them.", "values": {"formation_energy_eV_per_atom": -0.931, "energy_above_hull_meV_per_atom": 105, "cohesive_energy_eV_per_atom": 7.39, "band_gap_eV": 0.0, "states_at_fermi_level_per_eV_per_atom": 0.64, "unenhanced_sommerfeld_coefficient_mJ_per_K2_per_mol_of_atoms": 1.52, "density_g_per_cm3": 16.34, "volume_Å3_per_atom": 17.32, "magnetic_order": "none", "formation_energy_with_spin_orbit_eV_per_atom": -0.933, "band_gap_with_spin_orbit_eV": 0.0, "states_at_fermi_level_with_spin_orbit_per_eV_per_atom": 0.64, "dimensions_of_bonding": 3, "is_polar": false, "nearest_neighbours_Å": {"Hf–Ir": 2.82, "Hf–Rh": 2.83}, "neighbours": {"Hf1": "8 Ir at 2.83 Å and 6 Hf (2 at 3.07 and 4 at 3.36 Å)", "Hf2": "4 Ir at 2.82 Å, 4 Rh at 2.83 Å and 6 Hf (1 at 3.07, 1 at 3.08 and 4 at 3.36 Å)", "Rh": "8 Hf at 2.83 Å and 2 Ir at 3.07 Å", "Ir": "8 Hf (4 at 2.82 and 4 at 2.83 Å), 1 Rh at 3.07 Å and 1 Ir at 3.09 Å"}, "shortest_distances_of_other_pairs_Å": {"Rh–Rh": 3.36}, "lowest_mixture_of_other_formulas": [{"formula": "Hf2RhIr", "space_group": "Cmcm", "share_of_atoms": 0.667, "formation_energy_eV_per_atom": -1.027, "structure_is_from": "OQMD"}, {"formula": "HfIr", "space_group": "Cmcm", "share_of_atoms": 0.333, "formation_energy_eV_per_atom": -1.053, "structure_is_by_analogy": true}], "energy_above_that_mixture_meV_per_atom": 105}, "structure": {"cell": {"a": 3.357, "c": 9.224}, "sites": [["Hf", "1a", 0, 0, 0], ["Hf", "2g", 0, 0, 0.333], ["Rh", "1d", 0.5, 0.5, 0.5], ["Ir", "2h", 0.5, 0.5, 0.1674]], "relaxed_in": "r²SCAN", "before_relaxation": {"source": "a calculated one from the Alexandria database", "space_group": "P4/mmm", "cell": {"a": 3.251, "c": 10.004}, "sites": [["Hf", "1a", 0, 0, 0], ["Hf", "2g", 0, 0, 0.3322], ["Rh", "1d", 0.5, 0.5, 0.5], ["Ir", "2h", 0.5, 0.5, 0.1672]]}}, "notes_on_the_results": {"notes": ["Started from a learned potential's guess instead, DFT relaxes the crystal into another form, which isn't clearly lower.", "No lower state came from starting with parallel or opposed spins."]}, "run_times": {"relaxation_and_ground_state": ["The learned potential PET-MAD, first guess at the structure, which DFT may not use (6 atoms): 18 s on 4 vCPUs (Intel Xeon).", "r²SCAN single point, 24 runs: from 6 s (6 atoms, 324 k-points, light settings) to 43 s (12 atoms, 192 k-points, spin-polarised, light settings) on 4 vCPUs, summing to 6.7 min.", "r²SCAN relaxation, 3 runs (6 atoms): from 10 s (128 k-points, 5 steps) to 17 s (384 k-points, 8 steps) on 4 vCPUs, summing to 42 s.", "r²SCAN single point with band energies (6 atoms, 432 k-points, bands at 205 k-points): 17 s on 4 vCPUs (Intel Xeon).", "r²SCAN single point with density of states (6 atoms, 216 k-points, 1,728-point k-mesh for the density of states): 14 s on 4 vCPUs (Intel Xeon).", "r²SCAN+SOC single point with density of states (6 atoms, 216 k-points, 1,728-point k-mesh for the density of states): 17 s on 16 vCPUs (AMD EPYC).", "Together these used 37 vCPU-minutes."]}}